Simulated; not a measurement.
{"formula": "GeS", "space_group": "P2_1/m", "property": "spin–orbit splittings at the band edges", "method": {"name": "r²SCAN with spin–orbit coupling", "program": "dft", "known_error": "In our tests on 11 semiconductors with no atom heavier than tellurium, r²SCAN's split-off energies were typically 5% under the measured ones (in Carrier and Wei, arXiv:cond-mat/0403409), while its gaps are usually too narrow, and its spin splittings have had only one test against measurement (Sakano et al., arXiv:1205.3005)."}, "notes": ["The bands, and so the gap, were made self-consistent with spin–orbit coupling, with no atom moved.", "The crystal has an inversion, which with time reversal keeps every level twofold, so no band's spins are split.", "Coordinates of k are in the reciprocal axes of the conventional cell."], "caution": "The crystal's structure or ground state is in some doubt; see the notes after the results.", "structure": {"cell": {"a": 4.495, "b": 3.636, "c": 5.639, "beta": 110.66}, "sites": [["Ge", "2e", 0.2421, 0.25, 0.389], ["S", "2e", 0.1326, 0.25, 0.7771]], "relaxed_in": "r²SCAN+rVV10", "starting_structure": "a calculated one from the Alexandria database"}, "values": {"r²SCAN_gap_without_the_coupling_eV": 0.23, "r²SCAN_gap_with_the_coupling_eV": 0.23, "valence_top_at": "near k = (0.4, 0, −0.67)", "conduction_bottom_at": "zone-boundary point k = (0.5, 0, 0)", "valence_spin_splitting_meV": 0, "valence_spin_splitting_coefficient_α_eV_Å": 0, "conduction_spin_splitting_meV": 0, "conduction_spin_splitting_coefficient_α_eV_Å": 0}, "measured": ["Measured on GeS (orthorhombic, Pnma): band gap 1.8 eV.", "Measured on GeS (Pnma): band gap 1.8 eV (300 K).", "Measured on GeS (Pnma): band gap 1.59 eV (single crystal, room-temperature absorption)."], "ground_state": {"method": "r²SCAN+rVV10", "program": "dft", "energy_above_hull_meV_per_atom": 50, "magnetic_order": "none"}, "notes_on_the_results": {"notes": ["Without the coupling, neither edge is a threefold level that lies clear of the other bands, so no split-off energy is given.", "The remaining notes are on the crystal's structure and ground state.", "Another structure of this formula, a measured one (COD 2107064) in space group Pnma, whose strongest bonds, judged by their lengths, form layers, lies 30 meV per atom below the crystal.", "In r²SCAN+rVV10, a gap as narrow as this crystal's is often half the real one, or less."]}, "run_times": {"this_property": ["r²SCAN single point, 2 runs (4 atoms): 4 s (96 k-points) and 8 s (420 k-points) on 4 vCPUs (AMD EPYC).", "r²SCAN single point with band energies, 4 runs (4 atoms, 270 k-points): from 5 s (bands at 20 k-points) to 10 s (bands at 390 k-points) on 4 vCPUs (AMD EPYC), summing to 29 s.", "r²SCAN+SOC single point with band energies (4 atoms, 180 k-points, with a search for the band edges over many further k-points): 7 s on 16 vCPUs (AMD EPYC).", "Together these used 4.6 vCPU-minutes."]}}